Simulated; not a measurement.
{"formula": "MgB2", "space_group": "P6/mmm", "property": "relaxed structure and ground state", "method": {"name": "rVV10", "program": "VASP 6.6.1", "in_general": "The crystal is relaxed with density functional theory in VASP, a plane-wave PAW code, using rVV10, a nonlocal van der Waals functional, with spin. DFT starts from a learned potential's guess (PET-MAD or PET-OMat) where that lies near the starting structure, and from the starting structure too where the guess goes far. A few collinear magnetic orders are tried wherever a moment survives, and the relaxation keeps the starting symmetry unless such an order lowers it. All this is at 0 K, for perfectly ordered crystals, without zero-point energy, spin–orbit coupling or a Hubbard U. VASP gives the energies, forces and stresses, and our own optimiser moves the atoms and the cell, with the stress corrected for the finite cutoff."}, "values": {"volume_Å3_per_atom": 9.6, "density_g_per_cm3": 2.65, "formation_energy_eV_per_atom": -0.112, "band_gap_eV": 0.0, "magnetic_order": "none"}, "structure": {"cell": {"a": 3.076, "c": 3.517}, "sites": [["Mg", "1a", 0, 0, 0], ["B", "2d", "1/3", "2/3", 0.5]], "relaxed_in": "rVV10", "starting_structure": "a measured one from the Crystallography Open Database", "before_relaxation": {"space_group": "P6/mmm", "cell": {"a": 3.085, "c": 3.523}, "sites": [["Mg", "1a", 0, 0, 0], ["B", "2d", "1/3", "2/3", 0.5]]}}, "measured": ["Measured at an unlisted temperature: a = 3.085 Å and c = 3.523 Å (J. Appl. Chem. USSR, engl. trans. 44, 970, 1971; COD 1000026). The relaxed volume is 0.8% smaller."], "notes_on_the_results": {"notes": ["Relaxed MgB₂: space group P6/mmm, 3 atoms in the primitive cell, 9.60 Å³ per atom, 2.65 g/cm³", "Neighbours: Mg has 12 B at 2.50 Å and 6 Mg at 3.08 Å. B has 3 B at 1.78 Å and 6 Mg at 2.50 Å.", "Formation energy: −0.112 eV per atom, from hcp Mg (space group P6_3/mmc) and α-rhombohedral B (space group R-3m).", "Magnetism: no moments survive from a start with parallel spins.", "Band gap (rVV10): none, so it is a metal. The density of states at the Fermi level, averaged over about 0.1 eV, is 0.24 per eV per atom."]}, "run_times": {"this_calculation": ["VASP, rVV10 single point (3 atoms, 180 k-points, spin-polarised, light settings): 9 s on 16 vCPUs (AMD EPYC).", "The learned potential PET-OMat, finite-difference Hessian to precondition DFT's relaxation, 2 runs (3 atoms): 9 to 10 s each on 4 vCPUs (AMD EPYC).", "VASP, rVV10 relaxation, 2 runs (3 atoms): 22 s (900 k-points, 3 steps) and 72 s (4,335 k-points, 4 steps) on 16 vCPUs.", "VASP, rVV10 single point with band energies (3 atoms, 1,859 k-points, bands at 288 k-points): 14 s on 16 vCPUs (AMD EPYC).", "Together these used 32 vCPU-minutes."]}}